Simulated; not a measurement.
{"formula": "KLiZnCl4", "space_group": "P2_1/m", "property": "effective masses", "method": {"name": "r²SCAN+rVV10 without spin–orbit coupling or phonons, as the bare bands' conductivity masses, averaged over each edge's carriers at 300 K", "program": "The DFT code and BoltzTraP2 26.3.1", "known_error": "In our tests against HSE06 with spin–orbit coupling, r²SCAN's mean masses were 8% off for the electrons of 12 semiconductors and 13% off for the holes of nine, which were mostly too light."}, "notes": ["A carrier's mass is the harmonic mean over directions.", "The distance to the next band is the least at one k-point, among the states within 0.1 eV of the edge.", "Values are capped at 50 mₑ. A heavier mass is only rough, and the interpolation's noise can make it far too light.", "The remaining notes are on the crystal's structure and ground state.", "The gap of a halide in r²SCAN+rVV10 is typically 25 to 35% too narrow, by our tests."], "structure": {"cell": {"a": 6.048, "b": 6.844, "c": 8.392, "beta": 105.13}, "sites": [["K", "2e", 0.2296, 0.25, 0.0579], ["Li", "2e", 0.1401, 0.25, 0.4995], ["Zn", "2e", 0.7621, 0.25, 0.6787], ["Cl", "2e", 0.5016, 0.25, 0.4371], ["Cl", "2e", 0.6522, 0.25, 0.9126], ["Cl", "4f", 0.0321, 0.0051, 0.708]], "relaxed_in": "r²SCAN+rVV10", "starting_structure": "a calculated one from the Alexandria database"}, "values": {"electron_mass_mₑ": 0.5, "electron_masses_by_direction_mₑ": {"at 9° from the normal to the ab plane": 0.45, "along b": 0.49, "at 9° from a": 0.56}, "electron_density_of_states_mass_mₑ": 0.49, "effective_density_of_conduction_states_at_300_K_per_cm3": 8.6e+18, "conduction_bottom_at": "Γ", "distance_to_the_next_conduction_band_eV": 1.41, "hole_mass_mₑ": 2.3, "hole_masses_by_direction_mₑ": {"along b": 0.79, "at 3° from a": 39, "at 3° from the normal to the ab plane": "over 50"}, "hole_density_of_states_mass_mₑ": 5.8, "effective_density_of_valence_states_at_300_K_per_cm3": 3.5e+20, "valence_top_at": "Γ", "distance_to_the_next_valence_band_eV": 0.19}, "ground_state": {"method": "r²SCAN+rVV10", "program": "dft", "energy_above_hull_meV_per_atom": 35, "magnetic_order": "none"}, "notes_on_the_results": {"notes": ["Holes, whose edge lies at Γ: 0.79 mₑ along b, 39.2 at 3° from a and 360 at 3° from the normal to the ab plane, with a harmonic mean of 2.32. Their density-of-states mass, with all bands and valleys, is 5.84 mₑ. At the edge's own wavevector, the next band lies 0.28 eV lower. Among the states within 0.1 eV of the edge, that vertical distance falls to about 0.19 eV."]}, "run_times": {"this_property": ["r²SCAN+rVV10 single point with band energies, 6 runs (14 atoms, 30 k-points): from 7 s (bands at 33 k-points) to 21 s (bands at 320 k-points) on 16 vCPUs, summing to 82 s.", "BoltzTraP2, band interpolation and Boltzmann transport (14 atoms, 6 bands, 535 irreducible k-points): 18 s on 4 vCPUs (AMD EPYC).", "Together these used 23 vCPU-minutes."]}}